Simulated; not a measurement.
{"formula": "MgCd2OsO6", "space_group": "P2_1/c", "property": "Bader charges", "method": {"name": "r²SCAN, with Bader's analysis of the density", "program": "our DFT code", "known_error": "In our tests on over 100 crystals, our DFT code's and VASP's mean charges of an element differed by 0.01 e in the median, and by about 0.3 e at most, in perchlorates, where our DFT code's match a calculation with all the electrons."}, "notes": ["Sites are numbered by element in the order of the structure's list, and are given only where an element's atoms differ by 0.05 e or more.", "A Bader charge is not an oxidation state: in a salt it's usually smaller, and in an alloy it also counts how the atoms share the space.", "Our own script averages the atoms' charges, and gives any maximum of the density on a bond between two like atoms of a non-metal or metalloid to those atoms.", "The values leave out spin–orbit coupling.", "The remaining notes are on the crystal's structure and ground state.", "The magnetic orders were compared without spin–orbit coupling, which is strong on Os, and can change which is lowest.", "r²SCAN can choose the wrong magnetic order, or give one to a crystal that really has none."], "caution": "The crystal's structure or ground state is in some doubt; see the notes after the results.", "values": {"mean_charges_e": {"Mg": 1.77, "Cd": 1.35, "Os": 2.56, "O": -1.17}, "charges_of_unlike_sites_e": {"O1": -1.16, "O2": -1.2, "O3": -1.16}, "mean_basin_volumes_Å3": {"Mg": 4.6, "Cd": 13.6, "Os": 9.7, "O": 11.9}}, "structure": {"cell": {"a": 5.376, "b": 5.499, "c": 9.401, "beta": 125.55}, "sites": [["Mg", "2a", 0, 0, 0], ["Cd", "4e", 0.2649, 0.0475, 0.7479], ["Os", "2d", 0.5, 0, 0.5], ["O", "4e", 0.1544, 0.0292, 0.2621], ["O", "4e", 0.2686, 0.7006, 0.0568], ["O", "4e", 0.3659, 0.2194, 0.0558]], "relaxed_in": "r²SCAN", "starting_structure": "a calculated one from the Alexandria database"}, "ground_state": {"method": "r²SCAN", "program": "our DFT code", "energy_above_hull_meV_per_atom": 0, "magnetic_order": "antiferromagnetic"}, "notes_on_the_results": {"notes": ["The remaining notes are on the crystal's structure and ground state.", "Against the structure on which the magnetic orders were first compared, the lowest one's relaxation strains the crystal by up to 1.2% and shifts atoms by up to 0.09 Å.", "The ground state's band edges weren't searched for again with spin–orbit coupling, so its gap with that may be too wide.", "Without a U, the gap in r²SCAN of a compound with moments on an open d shell can be several times too narrow."]}, "run_times": {"this_property": ["Our DFT code, r²SCAN single point with Bader charges (40 atoms, 240 k-points, spin-polarised): 3.0 min on 16 vCPUs (Intel Xeon)."]}}